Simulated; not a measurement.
{"film": "W", "face": "W(110)", "precursor": "WOF4", "co_reactants": ["HCOOH"], "about": "A calculated cycle of thermal atomic layer deposition (ALD), in growth on one face of the film itself, so it says nothing of nucleation on another material. Its values are calculated, and use a measurement only where they say so. The precursor and the process may never have been tried, and volatility wasn't calculated. * marks an adsorbed species, (g) a gas and (s) a solid. Formulas show which atoms are joined, and no multiple bonds.", "caveat": "In rev-vdW-DF2's tests of this slab with Cl, CO and an adatom, a finer k-mesh than the energies' moved an energy of adsorption by up to 0.04 eV (2.1%), a wider cell (where the site was the same) by 0.010 eV (0.5%), and more held layers by 0.02 eV (0.8%), where the percentages are of those energies' mean size.", "series": ["Thermal ALD on W(110) with HCOOH, in which the metal's precursor changes", "Thermal ALD on W(110) from WOF4, in which the co-reactant changes", "Thermal ALD from WOF4 and HCOOH, in which the film or its face changes"], "conditions": "WOF4 at 10 Pa for 2 s, then HCOOH at 100 Pa for 10 s, each followed by 5 s in vacuum.", "method": {"slab": "The slab was cut from the crystal at rev-vdW-DF2's lattice (a = 3.172 Å), and is 6.7 Å thick, with its lowest 50% of atoms held.", "dft": "Plane-wave PAW DFT in our DFT code. Each adsorbed fragment and each step was calculated alone on a slab about 11 to 14 Å wide. Learned potentials proposed poses and paths, and rev-vdW-DF2 gave the structures and the adsorbates' harmonic vibrations. r²SCAN+rVV10, optB88-vdW and RPBE are single points on those. optB88-vdW is close kin to rev-vdW-DF2, so their agreement shows little. RPBE has no dispersion, and can leave a molecule unbound on those structures, which acts as a false barrier to its landing, so its kinetics means little for bulky precursors.", "network": "The steps were listed by rule: the loss of each ligand, the scissions of small fragments, chosen transfers of H and of ligands, and the ways to volatile products. A step outside that list may be faster. A metal complex or silane that any of our cycles doses is taken only in the pose in which it lands, even where a step makes it on the face. Some have a form that is lower by 0.2 to about 2 eV, so such a step can be far too slow. No step here joins C* to C2*, which can matter. ", "rates": "Harmonic transition-state theory, on the adsorbates' own modes less a saddle's lowest, with those under 50 cm⁻¹ raised to that, and ideal gases with their full entropy. There's no tunnelling, and equivalent paths count once. Diffusion and a molecule's landing in its adsorbed state are assumed to have no barrier. An atom joins or leaves a solid, with no barrier, as a bare adatom. On a flat face a lone one usually lies well above the solid, so the last ligand may leave more easily at a real step or island. A metal atom can also do so with one of the face's O, as at a kink, and in a further run with one halogen. Either can give etching, which may or may not be real. Where DFT's layers of a compound film's own elements, or of Al or Zn, gather into islands, atoms also pass straight between those and the solids, which can speed etching as well as growth, though a step's values are a lone adatom's. Other atoms first have to leave theirs.", "simulation": "Our own mean-field rate equations, with 15 sites a nm² and nothing fitted to measurements, ran from the clean face for up to 100 cycles. Residues can go on building up for thousands, so even a growth that isn't marked as still changing may later fall, or stop. By-products never return, one with a metal, Si or B but no C or H leaves no faster than its vapour pressure in that functional allows (where it isn't also a reactant, and the calculated solids and 100 Pa of O2 can make it up; RPBE's is often many powers of ten above the others', and can give false etching), and the face keeps its structure. In a cycle, residues stay on top and block the face, and a solid that their chemical potentials favour is only noted. The precursor was also run by itself, on the steps that all its cycles on this face share, and once more with its metal's carbides, nitrides, oxides and phosphides free to grow and one atomic layer of the film within reach. Any carbon of its own can also become graphite, with no barrier, in a third such run, and in no other. In those three its own O, and its N except on a nitride, are crowded as its other fragments are. No other solid has a surface of its own, so the model can miss the growth of an oxide that ends a real window. The cycles ended sooner only where they repeated exactly, or were very slow to integrate. Any others are marked as still changing if their deposit varied by over 5% plus 0.005 atoms a nm² in the last 30, unless they swing. A swing's mean can depend on the time steps. Bare foreign adatoms that are under 1e-20 a site name no solid, unless the face also holds islands of them, or bare carbon chains.", "crowding": "A fragment's binding weakens as in DFT's layers of it, or of one with the same two or more atoms other than H, and steeply beyond the densest, which a small cell can make too sharp for a large ligand. Any other, and NH3, is raised by the layer's spreading pressure times its van der Waals footprint, and if it's volatile by at most its binding. Any attraction in DFT's layers is left out, unless single atoms gather into islands. A gas with a calculated vapour pressure counts as volatile above 1e-4 Pa, a sharp switch that can itself start or stop the growth. Only this cycle's own layers lend their curves, so another cycle on this face may crowd the same fragment differently. A molecule that may lie on top of the layer takes almost no room, so one that evaporates slowly can pile up past a layer. A metal complex's saddle is raised as its reactants are, and any other by the mean of its two sides. There are no hydrogen bonds between unlike species, so NH3 and H2O are hindered too much. In 5678 of our rev-vdW-DF2 calculations of a fragment or a saddle in a layer of another, made after this rule was chosen, the mean rise was 0.52 eV, and 0.80 eV by this rule, whose mean error was 0.50 eV (77% of the rises' mean size). 40% of those layers were of O, CO, Cl or F, and 75% on pure metals. A full layer can jam, since a step's products need their whole size in it, which can give a false lack of growth. Growth can be very sensitive to those sizes: making one residue 7% smaller cut one cycle's a hundredfold, and giving fragments that differ only in H their own sizes, in place of one, moved some onsets by over 200 K, in several functionals alike. The model also assumes that H crowds only H, that bare metal atoms crowd only each other, that a co-reactant's own O, N, halogen, Si, B, Al or Zn species crowd only each other (but for O beside a halide or oxide precursor), and that all the rest crowd each other. In DFT's layers those groups do crowd each other. The assumption stands in for a real layer's defects and for reactions on top of it, so the groups' amounts can add up to more than a real face holds. One further run has a single group."}, "checks_against_measurements": ["This model missed our pass mark against published processes (70% of each outcome right, and temperatures within 50 K, better than guessing their median and 75% in order). So did an earlier version, whose cases guided its changes. It ran at its own doses, on flat faces, and is fitted to no case, but wasn't built blind to any. Growth counted, self-limited or not, at any temperature that the paper tried, unless one foreign solid stayed favoured. The figures are rev-vdW-DF2's. Its new cases are too few for a pass. Of 6 processes that grew the metal, it grew it in 3, but all of those are just old cases with one more dose. In 6 that grew an oxide or a nitride, it grew no metal, but nothing else either. For 7 precursors, its temperatures of decomposition were a mean 219 K from the published ones (42% of the absolute temperature; +162 K with its sign), or 120 K (23%; +40 K) if their carbon can become graphite, against 85 K for guessing their median. Many of the published ones are only upper bounds, and one is disputed. On the old cases, which are no test of the changes, it grew the metal in 19 of the 24 that did (RPBE in 4, and rev-vdW-DF2 in 2 if every adsorbate crowds every other), and wrongly in 3 of the 11 that didn't. It was off by 78 K (16%; +58 K) in 18 lowest reported temperatures of growth, against 47 K for guessing, and by 267 K (50%; +255 K) in 8 of decomposition, or 126 K (24%; +37 K) with graphite, against 86 K. Temperatures outside 50 to 650 °C count as those ends, and without graphite 9 of the 15 precursors didn't decompose below 650 °C. Most of the processes that grew the metal burn the ligands of Ru, Rh or Ir, and none confirms the model's growth from a chloride, or of a silicide or an aluminide.", "The model also missed our pass mark on published processes for Co, Cu, Ni, Pt, W and four nitrides, with no silicide or aluminide among them. They were listed beforehand, but the model was then changed after runs on closely related cycles, and a few weren't calculated. In rev-vdW-DF2 it grew the metal in 13 of 15 that did (7 if every adsorbate crowds every other, and 4 in RPBE), though two of those were only a Cu precursor's own decomposition. The count stayed at 13 until more of nitrogen's steps were added, which made it 14, but that came after these results had been seen, so the gain is no test. It grew the metal in just 2 of 12 more that had been set aside as poorer tests. It grew a conducting nitride in 2 of 10 that did, and only from 450 °C. Of 28 that gave an oxide, another nitride or nothing, it wrongly grew the conductor in 11 (4 with that crowding), and nothing in 14. With O₂ or O₃ as the only co-reactant, all 12 processes of Co, Cu, Ni and W really gave oxides, but it gave the metal in 7. It was off by a mean 122 K (23% of the absolute temperature; +89 K with its sign) in 11 lowest reported temperatures of growth, most of all on the nitrides, against 79 K for guessing their median. In 11 temperatures of decomposition, many only bounds and none on Cu or Ni, it was off by 264 K (51%; +264 K), or 135 K (26%; +84 K) with graphite, against 66 K. Those figures count as 650 °C the 2 that didn't grow below that, and the 7 that didn't decompose (1 with graphite).", "Against the tabulated enthalpies of 26 whole reactions of 12 precursors (halides, carbonyls and RuO₄), for each molecule of precursor, the mean absolute error was 1.57 eV (47% of the mean size) in rev-vdW-DF2, 1.59 (47%) in r²SCAN+rVV10, 1.94 (57%) in optB88-vdW and 1.76 (52%) in RPBE. Every one was too far uphill in every method, so the methods' spread doesn't show this error. VASP repeated three of them in all but RPBE, and was a further 0.05 to 0.36 eV uphill (2% to 13% of the error). In rev-vdW-DF2, 93 differences between them of over 0.3 eV (5.1 on average) were 15% off, and 95% had the right sign. So rev-vdW-DF2 missed our pass mark (0.5 eV and 15%). For 3 that burn two precursors' ligands, the mean absolute error was 5.53 eV (8.9% of the mean size) in rev-vdW-DF2, 4.46 (7.1%) in r²SCAN+rVV10, 5.67 (9.1%) in optB88-vdW and 4.88 (7.8%) in RPBE. So rev-vdW-DF2 missed our pass mark (the same).", "Against 15 barriers of small molecules on Ru, Rh, Ir and NiAl, derived from measurements (three are those of functionals that match molecular beams, one of them RPBE), the mean absolute error was 0.41 eV (46% of the mean size) in rev-vdW-DF2, 0.50 (55%) in r²SCAN+rVV10, 0.35 (39%) in optB88-vdW and 0.16 (18%) in RPBE. On average rev-vdW-DF2 put the 7 from the gas 0.56 eV (77%) too low, the 5 splittings on the surface 0.29 eV (31%) too low and the 3 recombinations 0.28 eV (22%) too high. In rev-vdW-DF2, 29 differences between them of over 0.2 eV (0.87 on average) were 58% off, and 86% had the right sign. So rev-vdW-DF2 missed our pass mark (0.2 eV and 25%, with differences under 50% off and 85% right in sign). RPBE met it. Trends between faces are barely tested. No measured case had a halogen, a precursor or a large ligand, or was on Mo or a silicide.", "Against 9 binding energies of H, O and small molecules on Ru, Rh and Ir, derived from measurements, the mean absolute error was 0.33 eV (29% of the mean size) in rev-vdW-DF2, 0.49 (43%) in r²SCAN+rVV10, 0.33 (29%) in optB88-vdW and 0.29 (25%) in RPBE. In rev-vdW-DF2, all of them were too strong. RPBE's error is mostly that of NH₃ and two alkanes, which it binds too weakly or not at all. In rev-vdW-DF2, 7 differences between them of over 0.2 eV (0.61 on average) were 25% off, and 100% had the right sign. So rev-vdW-DF2 missed our pass mark (0.2 eV and 25%, with differences under 50% off and 85% right in sign). Trends between faces are barely tested. No measured case had a halogen, a precursor or a large ligand, or was on Mo or a compound."], "this_network": {"fragments": 66, "steps": {"with a saddle": 123, "with no saddle on their lowest proposed path": 1, "with an estimated top": 3, "dropped, since a fragment of theirs falls apart by itself": 1}, "layers": 12}, "how_steps_are_given": "Each functional's list is the reaction energy and the barrier (electronic, in eV), and log10 of the rate constant per second at 200, 300 and 400 °C. All are for the bare face, and count from reactants that lie apart, so crowding changes them. A rate is the constant times each reactant's coverage, and a landing's is for one site at its dose's pressure. The bonds and the prefactor are rev-vdW-DF2's, and the prefactor goes with the electronic barrier at 300 °C. The lists of fastest steps rank only scissions, chosen transfers and desorption, and not additions or most other reverse steps, which may be faster.", "cycle": {"simulation": "rev-vdW-DF2's at 400 °C", "outcome": "no growth of W, with solid W17O47 favoured", "route": "A closed route for one unit of film, which doesn't run at any useful rate. It's pieced together from the commonest steps in any of that simulation's cycles, with a preference for taking up a co-reactant and for ordinary by-products.", "net": {"reaction": "WOF4(g) + 3 HCOOH(g) → W(s) + 3 CO2(g) + H2O(g) + 4 HF(g)", "electronic energy, and free energy at 200, 300 and 400 °C with each gas at 1 bar, in eV": {"rev-vdW-DF2": [2.13, -0.43, -0.94, -1.44], "r²SCAN+rVV10": [2.3, -0.26, -0.76, -1.27], "optB88-vdW": [2.41, -0.15, -0.65, -1.16], "RPBE": [1.73, -0.83, -1.34, -1.84]}, "agreement": "The functionals agree on the sign at 300 °C, where they differ by up to 0.69 eV, or 75% of its mean size.", "by_other_methods": {"about": "Enthalpy at 298 K, partly from measurement. The gases and the solid's free atoms are in each method, in Gaussians, with rev-vdW-DF2's vibrations. The atoms condense by their elements' measured enthalpies of sublimation (CRC Handbook, 2000), and a compound forms from its elements in rev-vdW-DF2. It has no spin–orbit coupling, whose lowering of a heavy atom would put deposition further downhill. No rate or simulation uses it. Against the tabulated enthalpies of 12 reductions of gaseous halides and oxides by H₂, the mean absolute error was 0.46 eV (20% of the mean size) in ωB97M-V, 0.55 (23%) in ωB97M(2) and 0.35 (15%) in CCSD(T). So ωB97M-V missed our pass mark (0.5 eV and 15%). On the 26 reactions by which the slabs' methods were checked, the mean absolute error was 0.72 eV (21% of the mean size) in ωB97M-V, 0.85 (25%) in ωB97M(2) and 0.32 (9.4%) in CCSD(T). On the 3 that burn ligands, the mean absolute error was 1.68 eV (2.7% of the mean size) in ωB97M-V, 1.68 (2.7%) in ωB97M(2) and 0.32 (2.1%) in CCSD(T) (on the 1 that gave a value). No scored case had Rh or Ir.", "enthalpy_at_25_°C_eV": {"CCSD(T)": 1.06, "ωB97M-V": 0.98, "ωB97M(2)": 1.42}}}, "doses": [{"dose": "WOF4", "sum": "WOF4(g) → W(s) + 4 F* + O*", "steps": [{"step": "WOF4(g) → WOF4*", "rev-vdW-DF2": [-2.87, 0.0, 3.7, 3.6, 3.6], "r²SCAN+rVV10": [-3.4, 0.0, 3.7, 3.6, 3.6], "optB88-vdW": [-2.9, 0.0, 3.7, 3.6, 3.6], "RPBE": [-1.44, 0.0, 3.7, 3.6, 3.6]}, {"step": "WOF4* → WOF3* + F*", "rev-vdW-DF2": [-0.76, 0.15, 11.4, 11.7, 11.9], "r²SCAN+rVV10": [-0.8, 0.19, 11.0, 11.4, 11.6], "optB88-vdW": [-0.76, 0.14, 11.5, 11.7, 11.9], "RPBE": [-0.79, 0.07, 12.3, 12.4, 12.5], "bonds_at_the_saddle": "W–F 2.90 Å", "log10_prefactor": 13.0}, {"step": "WOF3* → WOF2* + F*", "rev-vdW-DF2": [0.15, 0.78, 4.7, 6.2, 7.2], "r²SCAN+rVV10": [0.18, 0.82, 4.3, 5.8, 6.9], "optB88-vdW": [0.15, 0.77, 4.8, 6.2, 7.2], "RPBE": [0.14, 0.76, 5.0, 6.4, 7.4], "bonds_at_the_saddle": "W–F 2.53 Å", "log10_prefactor": 13.0}, {"step": "WOF2* → WF2* + O*", "rev-vdW-DF2": [-0.64, 0.33, 9.1, 9.7, 10.2], "r²SCAN+rVV10": [-0.76, 0.27, 9.8, 10.3, 10.6], "optB88-vdW": [-0.6, 0.35, 8.9, 9.5, 10.0], "RPBE": [-0.41, 0.48, 7.5, 8.4, 9.0], "bonds_at_the_saddle": "W–O 2.62 Å", "log10_prefactor": 12.6}, {"step": "WF2* → WF* + F*", "rev-vdW-DF2": [0.23, 0.71, 5.9, 7.2, 8.1], "r²SCAN+rVV10": [0.23, 0.79, 5.0, 6.5, 7.5], "optB88-vdW": [0.23, 0.71, 5.9, 7.2, 8.2], "RPBE": [0.08, 0.51, 8.1, 9.0, 9.7], "bonds_at_the_saddle": "W–F 2.59 Å", "log10_prefactor": 13.5}, {"step": "WF* → W* + F*", "rev-vdW-DF2": [0.62, 0.96, 2.4, 4.1, 5.4], "r²SCAN+rVV10": [0.65, 1.06, 1.3, 3.2, 4.6], "optB88-vdW": [0.61, 0.93, 2.6, 4.4, 5.6], "RPBE": [0.86, 1.13, 0.5, 2.6, 4.1], "bonds_at_the_saddle": "W–F 3.23 Å", "log10_prefactor": 12.5}, {"step": "W* → W(s)", "reaction_energy_eV": {"rev-vdW-DF2": -1.3, "r²SCAN+rVV10": -1.36, "optB88-vdW": -1.22, "RPBE": -1.2}}]}, {"dose": "HCOOH", "sum": "3 HCOOH(g) + 4 F* + O* → 3 CO2(g) + H2O(g) + 4 HF(g)", "steps": [{"step": "HCOOH(g) → HCOOH*", "times": "3", "rev-vdW-DF2": [-1.81, 0.0, 5.1, 5.0, 5.0], "r²SCAN+rVV10": [-2.12, 0.0, 5.1, 5.0, 5.0], "optB88-vdW": [-1.81, 0.0, 5.1, 5.0, 5.0], "RPBE": [-0.78, 0.0, 5.1, 5.0, 5.0]}, {"step": "HCOOH* + F* → HCOO* + HF*", "times": "3", "rev-vdW-DF2": [0.52, 0.52, 9.3, 10.3, 11.0], "r²SCAN+rVV10": [0.57, 0.57, 8.8, 9.8, 10.6], "optB88-vdW": [0.58, 0.58, 8.7, 9.8, 10.5], "RPBE": [0.44, 0.44, 9.7, 10.2, 10.5], "bonds_at_the_saddle": "O–H 1.20 Å, H–F 1.19 Å", "log10_prefactor": 14.8}, {"step": "HCOO* → CO2* + H*", "times": "3", "rev-vdW-DF2": [-0.17, 0.64, 8.1, 9.1, 9.8], "r²SCAN+rVV10": [-0.25, 0.68, 7.7, 8.7, 9.5], "optB88-vdW": [-0.11, 0.7, 7.5, 8.5, 9.3], "RPBE": [-0.3, 0.44, 10.2, 10.8, 11.2], "bonds_at_the_saddle": "C–H 1.67 Å", "log10_prefactor": 14.7}, {"step": "CO2* → CO2(g)", "times": "3", "rev-vdW-DF2": [1.63, 1.63, -0.7, 2.3, 4.4], "r²SCAN+rVV10": [1.89, 1.89, -3.5, 0.0, 2.4], "optB88-vdW": [1.58, 1.58, -0.2, 2.7, 4.7], "RPBE": [0.7, 0.7, 9.2, 10.4, 11.3], "log10_prefactor": 16.6}, {"step": "HF* → HF(g)", "times": "4", "rev-vdW-DF2": [0.31, 0.31, 11.0, 11.5, 11.8], "r²SCAN+rVV10": [0.41, 0.41, 9.9, 10.6, 11.1], "optB88-vdW": [0.31, 0.31, 11.0, 11.5, 11.8], "RPBE": [0.04, 0.04, 13.0, 13.1, 13.1], "log10_prefactor": 14.2}, {"step": "H* + O* → OH*", "times": "3", "rev-vdW-DF2": [1.28, 1.82, -5.5, -2.1, 0.2], "r²SCAN+rVV10": [1.41, 1.96, -6.9, -3.3, -0.8], "optB88-vdW": [1.27, 1.85, -5.8, -2.4, 0.0], "RPBE": [1.29, 1.79, -5.1, -1.8, 0.5], "bonds_at_the_saddle": "O–H 1.16 Å", "log10_prefactor": 13.9}, {"step": "OH* + F* → HF* + O*", "rev-vdW-DF2": [0.33, 0.34, 9.9, 10.4, 10.7], "r²SCAN+rVV10": [0.4, 0.4, 9.2, 9.8, 10.2], "optB88-vdW": [0.37, 0.37, 9.5, 10.1, 10.4], "RPBE": [0.15, 0.27, 10.6, 11.0, 11.2], "bonds_at_the_saddle": "F–H 1.10 Å, H–O 1.28 Å", "log10_prefactor": 13.4}, {"step": "2 OH* → H2O* + O*", "rev-vdW-DF2": [0.03, 0.4, 9.6, 10.2, 10.6], "r²SCAN+rVV10": [0.12, 0.45, 9.1, 9.7, 10.2], "optB88-vdW": [0.03, 0.43, 9.3, 10.0, 10.4], "RPBE": [-0.22, 0.36, 10.1, 10.6, 10.9], "bonds_at_the_saddle": "O–H 1.19 Å, H–O 1.23 Å", "log10_prefactor": 13.7}, {"step": "H2O* → H2O(g)", "rev-vdW-DF2": [0.72, 0.72, 8.2, 9.3, 10.1], "r²SCAN+rVV10": [0.86, 0.86, 6.7, 8.2, 9.1], "optB88-vdW": [0.72, 0.72, 8.2, 9.4, 10.1], "RPBE": [0.33, 0.33, 12.4, 12.8, 13.1], "log10_prefactor": 15.7}]}]}, "competing_reactions": {"fastest_steps_of_each_reactant_and_ligand": {"WOF4*": [{"step": "WOF4* → WOF3* + F*", "values": "as above"}, {"step": "WOF4* → WF4* + O*", "rev-vdW-DF2": [-0.96, 0.14, 11.0, 11.2, 11.4], "r²SCAN+rVV10": [-1.1, 0.08, 11.6, 11.7, 11.8], "optB88-vdW": [-0.94, 0.15, 10.8, 11.1, 11.3], "RPBE": [-0.91, 0.2, 10.4, 10.7, 11.0], "bonds_at_the_saddle": "W–O 2.47 Å", "log10_prefactor": 12.5}, {"step": "WOF4* + H* → WOF3* + HF*", "note": "Its top is the highest of several saddles.", "rev-vdW-DF2": [0.85, -7.9, -4.2, -1.6], "r²SCAN+rVV10": [1.02, 2.15, -9.0, -5.0, -2.3], "optB88-vdW": [0.88, 2.11, -8.6, -4.7, -2.0], "RPBE": [0.65, 2.21, -9.6, -5.6, -2.8], "bonds_at_the_saddle": "W–F 2.18 Å, F–H 1.16 Å", "log10_prefactor": 13.8}, {"step": "WOF4* → WOF4(g)", "rev-vdW-DF2": [2.87, 2.87, -12.5, -7.3, -3.7], "r²SCAN+rVV10": [3.4, 3.4, -18.1, -12.0, -7.7], "optB88-vdW": [2.9, 2.9, -12.8, -7.6, -3.9], "RPBE": [1.44, 1.44, 2.7, 5.2, 7.0], "log10_prefactor": 17.9}], "HCOOH*": [{"step": "HCOOH* → HCO* + OH*", "rev-vdW-DF2": [-1.48, 0.24, 11.2, 11.5, 11.8], "r²SCAN+rVV10": [-1.66, 0.27, 10.8, 11.3, 11.6], "optB88-vdW": [-1.44, 0.21, 11.4, 11.8, 12.0], "RPBE": [-1.38, 0.2, 11.5, 11.9, 12.1], "bonds_at_the_saddle": "C–O 1.87 Å", "log10_prefactor": 13.6}, {"step": "HCOOH* → CHOH* + O*", "rev-vdW-DF2": [-1.23, 0.35, 9.8, 10.4, 10.8], "r²SCAN+rVV10": [-1.36, 0.35, 9.8, 10.4, 10.8], "optB88-vdW": [-1.18, 0.34, 9.8, 10.4, 10.9], "RPBE": [-1.22, 0.35, 9.7, 10.3, 10.8], "bonds_at_the_saddle": "O–C 1.92 Å", "log10_prefactor": 13.4}, {"step": "HCOOH* → COOH* + H*", "rev-vdW-DF2": [-0.42, 0.5, 9.6, 10.3, 10.9], "r²SCAN+rVV10": [-0.53, 0.47, 10.0, 10.7, 11.1], "optB88-vdW": [-0.33, 0.59, 8.6, 9.5, 10.2], "RPBE": [-0.58, 0.37, 11.0, 11.5, 11.9], "bonds_at_the_saddle": "C–H 1.41 Å", "log10_prefactor": 14.7}, {"step": "HCOOH* → HCOOH(g)", "rev-vdW-DF2": [1.81, 1.81, -0.8, 2.4, 4.7], "r²SCAN+rVV10": [2.12, 2.12, -4.1, -0.3, 2.4], "optB88-vdW": [1.81, 1.81, -0.9, 2.4, 4.6], "RPBE": [0.78, 0.78, 10.1, 11.4, 12.3], "log10_prefactor": 18.3}]}, "the_precursor_alone": {"about": "One dose and purge of the precursor on the clean face at 400 °C, in rev-vdW-DF2's simulation.", "gases_given_off_less_taken_up_per_nm2": {"WOF4(g)": -49, "WF6(g)": 26, "WO2F2(g)": 18, "WF5(g)": 0.071}, "left_on_each_nm2": {"O*": 13, "F*": 0.09}, "doubt": "For its gases to leave at 400 °C, the model's crowding has to weaken their binding: WO2F2's by at least 1.2 eV. On a real face they may stay, or react in another way.", "one_of_its_routes": "WOF4(g) → 1/2 WF6(g) + 1/2 WO2F2(g)", "steps": [{"step": "WOF4(g) → WOF4*", "values": "as above"}, {"step": "WOF4* → WF4* + O*", "times": "1/2", "values": "as above"}, {"step": "WOF4* → WOF3* + F*", "times": "1/2", "values": "as above"}, {"step": "WOF3* → WOF2* + F*", "times": "1/2", "values": "as above"}, {"step": "WF4* + F* → WF5*", "times": "1/2", "rev-vdW-DF2": [0.54, 0.82, 2.9, 4.5, 5.5], "r²SCAN+rVV10": [0.55, 0.82, 2.9, 4.5, 5.5], "optB88-vdW": [0.55, 0.83, 2.9, 4.4, 5.5], "RPBE": [0.55, 0.9, 2.1, 3.8, 5.0], "bonds_at_the_saddle": "W–F 2.09 Å", "log10_prefactor": 11.7}, {"step": "WF5* + F* → WF6*", "times": "1/2", "rev-vdW-DF2": [1.99, 1.99, -7.1, -3.3, -0.6], "r²SCAN+rVV10": [2.14, 2.14, -8.7, -4.6, -1.7], "optB88-vdW": [1.86, 1.86, -5.7, -2.1, 0.4], "RPBE": [1.49, 1.49, -2.4, 0.1, 1.9], "bonds_at_the_saddle": "W–F 2.18 Å", "log10_prefactor": 14.2}, {"step": "WF6* → WF6(g)", "times": "1/2", "rev-vdW-DF2": [1.14, 1.14, 3.7, 5.6, 7.0], "r²SCAN+rVV10": [1.62, 1.62, -1.5, 1.4, 3.4], "optB88-vdW": [1.32, 1.32, 1.8, 4.1, 5.7], "RPBE": [0.17, 0.17, 13.0, 13.1, 13.1], "log10_prefactor": 15.7}, {"step": "WOF2* + O* → WO2F2*", "times": "1/2", "rev-vdW-DF2": [0.53, 0.8, 4.1, 5.6, 6.6], "r²SCAN+rVV10": [0.55, 0.81, 4.0, 5.5, 6.5], "optB88-vdW": [0.56, 0.8, 4.1, 5.6, 6.6], "RPBE": [0.66, 0.78, 4.3, 5.8, 6.8], "bonds_at_the_saddle": "W–O 2.71 Å", "log10_prefactor": 12.6}, {"step": "WO2F2* → WO2F2(g)", "times": "1/2", "rev-vdW-DF2": [3.74, 3.74, -21.5, -14.7, -9.9], "r²SCAN+rVV10": [4.34, 4.34, -27.9, -20.0, -14.4], "optB88-vdW": [3.7, 3.7, -21.0, -14.3, -9.6], "RPBE": [2.24, 2.24, -5.5, -1.5, 1.3], "log10_prefactor": 18.2}]}, "by_thermodynamics": {"about": "Each reactant's most favourable overall reaction by itself or with the film, whatever its rate, among the calculated solids and this network's gases, by rev-vdW-DF2's free energy at 300 °C.", "WOF4": "none", "HCOOH": {"reaction": "1.723 W(s) + HCOOH(g) → 0.04255 W17O47(s) + WC(s) + H2(g)", "electronic energy, and free energy at 200, 300 and 400 °C with each gas at 1 bar, in eV": {"rev-vdW-DF2": [-2.75, -2.6, -2.52, -2.45], "r²SCAN+rVV10": [-2.85, -2.7, -2.62, -2.55], "optB88-vdW": [-3.01, -2.86, -2.78, -2.71], "RPBE": [-1.79, -1.64, -1.56, -1.49]}, "agreement": "The functionals agree on the sign at 300 °C, where they differ by up to 1.22 eV, or 51% of its mean size."}}, "decomposition_in_the_gas": {"method": "Single points in Gaussian bases in our DFT code, on PBE0-D3(BJ) structures, for the single steps that a search with the learned potential OrbMol-v2 found likeliest. Saddles have transition-state theory's rates, and bonds that break without one a ceiling, from rejoining at every collision. The rates are for 10 Pa of the vapour in 100 Pa of N2, and are forward ones alone, so less is lost where the products rejoin. Surfaces, chains and routes of several steps aren't counted, and can be far faster. Against 5 measured rates of silanes' and aluminium alkyls' eliminations at high pressure, the rates were off by a mean factor of 18.1 in ωB97M-V, 19.8 in PBE0-D3(BJ) and 86.0 in r²SCAN-D4. As free-energy barriers, in ωB97M-V, 8 differences between them of over 0.2 eV (0.68 on average) were 29% off, and 100% had the right sign. So ωB97M-V missed our pass mark (tenfold, with differences under 50% off and 85% right in sign). No transition metal's rate was checked, nor the slowing at low pressure. These rates aren't in the simulation.", "WOF4": {"fastest_at_400_°C": "WOF4 → WOF3 + F", "log10 of a ceiling on the calculated channels' forward rate per second at 200, 300 and 400 °C": {"ωB97M-V": [-39.7, -29.6, -22.5], "PBE0-D3(BJ)": [-39.5, -29.4, -22.4], "r²SCAN-D4": [-42.5, -31.9, -24.5], "ωB97M(2)": [-40.7, -30.4, -23.2], "CCSD(T)": [-40.8, -30.5, -23.3]}}, "HCOOH": {"fastest_at_400_°C": "HCOOH → H2O + CO", "log10 of the calculated channels' forward rate per second at 200, 300 and 400 °C": {"ωB97M-V": [-18.4, -13.1, -9.4], "PBE0-D3(BJ)": [-18.0, -12.8, -9.1], "r²SCAN-D4": [-16.7, -11.7, -8.2], "ωB97M(2)": [-18.3, -13.0, -9.3], "CCSD(T)": [-18.4, -13.1, -9.3]}}}}, "simulated_growth": {"about": "Simulated every 25 °C. Growth is the metal's atoms a nm² in the last cycle, and counts from 0.15. It's unlimited, as in chemical vapour deposition, if it's over 30 or if a dose of the precursor by itself still deposits over a quarter as much after 200 to 1,900 s of it, on the shared steps, which lack any traps or routes that this cycle's add. That deposit may then still be changing, by tenfold or more. What one reactant deposits otherwise is named at about that share, and etching is a net loss of the metal. Such rates assume an endless supply of gas. Self-limited growth needn't be saturated, since the cycle may clear the residues that stop a reactant by itself. A window is where growth is self-limited, the metal's share of the deposit is within 9 at.% of the film's, the precursor doesn't go on depositing with its residues, and no foreign solid is named. One is named only if it's favoured at the end of every dose (in unlimited growth, of the precursor's), among the elements and the incomplete set of compounds, nearly all binary, that were calculated. The face also has to hold over one atom a nm² of each of its foreign elements, even if only in whole ligands, so a solid may be favoured within a window too. Of several, the one that gains most for each of its atoms is named, though another may be more stable. All four functionals put every checked deposition from a halide, a carbonyl or RuO4 too far uphill, by about half of its enthalpy's mean size, so a lack of growth, or etching, may be false even where they agree.", "doubt": "WO2F2 leaves as fast as its vapour pressure in the model allows at 200 to 250 °C in r²SCAN+rVV10; 175 to 200 °C in optB88-vdW. That rate is an upper bound, and the pressure can be several powers of ten off, so any etching, onset or end of growth there is unsure. Near or below the simulated amounts of O*, DFT's layers rebuild the face or react, so their saturation is unsure, and a real face may go on reacting.", "rev-vdW-DF2": {"outcomes": {"50 to 150 °C": "no growth of W, with solid C favoured", "175 to 650 °C": "no growth of W, with solid W17O47 favoured"}, "°C": [100, 150, 200, 250, 300, 350, 400], "W in a cycle": [0, 0, 0, 0, 0, 0, 0], "W from the precursor alone": [0, 0.013, 0.026, 0, 0, 0, 0], "at_400_°C_where_the_cycles_give_no_growth": {"left_on_each_nm2": {"O*": 14}}}, "r²SCAN+rVV10": {"outcomes": {"50 to 150 °C": "no growth of W, with solid C favoured", "175 to 250 °C": "no growth of W, with solid WO2 favoured", "275 to 650 °C": "no growth of W, with solid W17O47 favoured"}, "°C": [100, 150, 200, 250, 300, 350, 400], "W in a cycle": [0, 0, 0, 0, 0, 0, 0], "W from the precursor alone": [0, 0, 0.024, 0.0093, 0, 0, 0], "at_400_°C_where_the_cycles_give_no_growth": {"left_on_each_nm2": {"O*": 14}}}, "optB88-vdW": {"outcomes": {"50 to 150 °C": "no growth of W, with solid C favoured", "175 °C": "no growth of W, with solid W17O47 favoured", "200 to 225 °C": "no growth of W, with solid C favoured", "250 to 650 °C": "no growth of W, with solid W17O47 favoured"}, "°C": [100, 150, 200, 250, 300, 350, 400], "W in a cycle": [0, 0, 0, 0, 0, 0, 0], "W from the precursor alone": [0, 0.0091, 0.025, 0, 0, 0, 0], "at_400_°C_where_the_cycles_give_no_growth": {"left_on_each_nm2": {"O*": 14}}}, "RPBE": {"outcomes": {"50 to 425 °C": "no growth of W", "450 to 600 °C": "no growth of W, with solid W17O47 favoured", "625 to 650 °C": "no growth of W"}, "°C": [100, 150, 200, 250, 300, 350, 400], "W in a cycle": [0, 0, 0, 0, 0, 0, 0], "W from the precursor alone": [0, 0.025, 0.019, 0, 0, -0.017, -0.23], "at_400_°C_where_the_cycles_give_no_growth": {"left_on_each_nm2": {"O*": 14}}}, "rev-vdW-DF2, if every adsorbate crowds every other": {"50 to 225 °C": "no growth of W, with solid C favoured", "250 to 650 °C": "no growth of W, with solid W17O47 favoured"}, "rev-vdW-DF2, if a metal atom can join or leave the film with one halogen, as at a kink": {"50 to 125 °C": "no growth of W, with solid C favoured", "150 to 650 °C": "no growth of W, with solid W17O47 favoured"}}, "one_simulated_cycle": {"about": "Cycle 100 of rev-vdW-DF2's simulation at 400 °C, on each nm². Only the largest amounts are given.", "doses": [{"dose": "WOF4", "gases_given_off_less_taken_up": {}, "left_after_its_purge": {"O*": 14}}, {"dose": "HCOOH", "gases_given_off_less_taken_up": {}, "left_after_its_purge": {"O*": 14}}]}, "simulated_window_up_to_400_°C": {"rev-vdW-DF2": "none", "r²SCAN+rVV10": "none", "optB88-vdW": "none", "RPBE": "none", "agreement": "No functional has one.", "rev-vdW-DF2, if every adsorbate crowds every other": "none", "rev-vdW-DF2, if a metal atom can join or leave the film with one halogen, as at a kink": "none"}}